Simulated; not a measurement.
{"formula": "ZnCr2Se4", "space_group": "Fd-3m", "property": "refractive index and optical absorption", "method": {"name": "r²SCAN by independent particles, moved to HSE06's gap, without excitons, local fields, phonons or spin–orbit coupling", "program": "dft", "known_error": "We have no test on magnets, and in our tests on 54 other crystals with direct gaps over 1.2 eV, it missed the refractive index measured below the gap by 3% on average."}, "notes": ["In a magnet one shift for all transitions is crude, and those within an ion's own shell, which colour many such crystals, are missing.", "HSE06 can open a false gap in a magnetic chalcogenide, pnictide or intermetallic compound of V, Cr, Fe, Co or Ni that is really a metal, or make a real gap far too wide: in one of our tests three times the measured one.", "The onsets share the error of HSE06's gap. In our tests on 44 magnetic insulators of 3d metals, HSE06 missed the measured gap, mostly an edge of absorption, by 0.7 eV on average, and was usually too wide.", "The remaining notes are on the crystal's structure and ground state.", "r²SCAN can choose the wrong magnetic order, or give one to a crystal that really has none."], "caution": "Some of these results are doubtful; see the notes after them.", "values": {"refractive_index_at_long_wavelengths": 3.0, "electronic_permittivity": 9.0, "refractive_index_at_589_nm": 3.69, "abbe_number": null, "onset_of_direct_absorption_at_1_per_μm_eV": 1.96, "onset_above_band_gap_eV": 0.78, "onset_of_direct_absorption_at_10_per_μm_eV": 2.28, "direct_absorption_at_589_nm_per_μm": 4.7, "efficiency_of_an_ideal_solar_cell_0.5_μm_thick_by_direct_absorption_percent": 16.9}, "measured": ["The measured optical gap is 1.28 eV, at room temperature, by optical measurement, on a single crystal, taken here to be of the form with space group Fd-3m (quoted by Jendrzejewska et al., International Journal of Molecular Sciences, 2024).", "The measured electronic permittivity is 8, at room temperature, by infrared reflectivity, on a single crystal (Rudolf et al., arXiv:0807.2935, 2008).", "A measured optical gap includes the effect of vibrations, which usually narrow it, by as much as 1 eV in the widest gaps. The exciton's binding lowers it too, and only some calculations include that. It can lie above a calculated one where the gap is indirect or forbidden, or where it is read from a Tauc plot, which depends on the kind of transition that is assumed.", "Measured: electronic permittivity 7.8 (antiferromagnetic distorted spinel, single crystal, Lorentz fit of infrared reflectivity up to 5000 cm-1).", "Measured: electronic permittivity 8 (cubic normal spinel, single crystal, 295 K, Lorentz fit of infrared reflectivity up to 5000 cm-1)."], "structure": {"origin_choice": 2, "cell": {"a": 10.536}, "sites": [["Zn", "8a", 0.125, 0.125, 0.125], ["Cr", "16d", 0.5, 0.5, 0.5], ["Se", "32e", 0.2594, 0.2594, 0.2594]], "relaxed_in": "r²SCAN", "starting_structure": "a calculated one from the Materials Project"}, "ground_state": {"method": "r²SCAN", "program": "dft", "energy_above_hull_meV_per_atom": 0, "magnetic_order": "ferromagnetic"}, "notes_on_the_results": {"notes": ["Every transition is moved up by 0.59 eV, which makes the least direct gap 1.36 eV, as in HSE06. The band gap in HSE06 is 1.17 eV, and without a phonon or the flip of a spin nothing is absorbed between the two.", "The transition across r²SCAN's least direct gap, at Γ, is weak: its Kane energy 2|p|²/m is 0.95 eV, as a mean over polarisations. That is summed over the 3 transitions within about 0.03 eV of the lowest. The first transition at that point whose mean Kane energy is 1 eV or more lies 1.66 eV higher.", "Direct absorption that is under 1 per μm, but can still matter in a thick piece, begins at the least direct gap of 1.36 eV.", "Up to 8 eV, the mean ε₂, smoothed, has peaks of 10 at 3.3 eV, 9.9 at 3.9 eV and 11 at 4.7 eV.", "Light of 589 nm lies above the direct gap, so the index there is the real part of a complex one, which we haven't tested and which can change fast with the wavelength. The index rises by 0.3549 from 656 to 486 nm, for an Abbe number of 7.6, which doesn't count, since the crystal absorbs at or near those wavelengths.", "Sunlight (AM1.5G) offers 41.3 mA/cm² above the band gap of 1.17 eV, of which a film 500 nm thick on a mirror, with no reflection at its front, absorbs 21.3 by direct transitions. With only the radiative loss of a perfect absorber with that gap, a film's efficiency would be 16.9%.", "The remaining notes are on the crystal's structure and ground state.", "The gap depends on the magnetic order: on the k-points of the final runs in r²SCAN, an order with opposed spins at +9.0 meV per Cr has a gap about 0.4 eV wider than the given order's.", "Without a U, the gap in r²SCAN of a compound with moments on an open d shell can be several times too narrow."]}, "run_times": {"this_property": ["HSE06 single point with band energies (14 atoms, 3×3×3 k-mesh, bands at 4 k-points, spin-polarised): 37 s on 16 vCPUs (AMD EPYC).", "PBEsol+U single point, 6 runs (14 atoms, 2×2×2 k-mesh, spin-polarised): 7 to 12 s each on 4 vCPUs (AMD EPYC), summing to 57 s.", "PBEsol+U search for the lowest filling of the orbitals (14 atoms, 2×2×2 k-mesh, spin-polarised, light settings): 6 s on 4 vCPUs (AMD EPYC).", "HSE06 single point with band energies (14 atoms, 3×3×3 k-mesh, bands at 4 k-points, spin-polarised): 2.4 min on 16 vCPUs (AMD EPYC).", "r²SCAN single point with independent-particle optics, 2 runs (14 atoms, 128 k-points, spin-polarised): 47 s (1 k-point for the optics, 41 empty bands) and 10 min (76 empty bands) on 4 vCPUs (AMD EPYC).", "Together these used 96 vCPU-minutes."]}}